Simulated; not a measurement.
{"formula": "CeSe2I2", "space_group": "C2/m", "property": "Bader charges", "method": {"name": "r²SCAN+rVV10, with Bader's analysis of the density", "program": "our DFT code", "known_error": "In our tests on over 100 crystals, our DFT code's and VASP's mean charges of an element differed by 0.01 e in the median, and by about 0.3 e at most, in perchlorates, where our DFT code's match a calculation with all the electrons."}, "notes": ["A Bader charge is not an oxidation state: in a salt it's usually smaller, and in an alloy it also counts how the atoms share the space.", "Our own script averages the atoms' charges, and gives any maximum of the density on a bond between two like atoms of a non-metal or metalloid to those atoms.", "The values leave out spin–orbit coupling.", "The remaining notes are on the crystal's structure and ground state.", "r²SCAN leaves the 4f electron of trivalent Ce at the Fermi level, which can make an insulator a metal. A partly filled 4f shell has several states in r²SCAN, and a calculation can end in one that is up to 0.1 eV per atom above the lowest."], "caution": "The crystal's structure or ground state is in some doubt; see the notes after the results.", "values": {"mean_charges_e": {"Ce": 1.79, "Se": -0.38, "I": -0.52}, "mean_basin_volumes_Å3": {"Ce": 19.5, "Se": 33.2, "I": 46.0}}, "structure": {"cell": {"a": 7.579, "b": 13.491, "c": 7.623, "beta": 111.33}, "sites": [["Ce", "4g", 0, 0.1437, 0], ["Se", "4i", 0.1276, 0, 0.3101], ["Se", "4i", 0.3102, 0, 0.1234], ["I", "8j", 0.2617, 0.3059, 0.2547]], "relaxed_in": "r²SCAN+rVV10", "starting_structure": "a calculated one from the Alexandria database"}, "ground_state": {"method": "r²SCAN+rVV10", "program": "our DFT code", "energy_above_hull_meV_per_atom": 39, "magnetic_order": "none"}, "notes_on_the_results": {"notes": ["The remaining notes are on the crystal's structure and ground state.", "The crystal's relaxation moved far from the starting structure.", "At its size, the gap in r²SCAN+rVV10 is typically 20 to 40% too narrow, by our tests, and can be under half the real one.", "Its Ce comes out tetravalent, with no moment, which is doubtful in a compound without N, O, F or Cl: in our tests Ce was trivalent in all 30 such compounds that had a gap and a measured structure, though most of their formulas ask for that. So the real crystal, if it exists, may have moments on Ce, and then a narrower gap or none, whatever the method's usual error."]}, "run_times": {"this_property": ["Our DFT code, r²SCAN+rVV10 single point with Bader charges (10 atoms, 5×5×5 k-mesh): 22 s on 16 vCPUs (AMD EPYC)."]}}